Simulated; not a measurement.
{"formula": "NiGaCr4S8", "space_group": "F-43m", "property": "piezoelectric response", "method": {"name": "r²SCAN, from the Berry phases and stresses of strained cells, the Born charges and the vibrations at Γ, at 0 K, with those charges from Berry phases, and with the electronic permittivity in PBEsol+U (U = 2.8 eV on Cr and 6.2 eV on Ni), in its magnetic order and averaged over that order's domains", "program": "dft", "known_error": "In our tests of r²SCAN on three crystals like wurtzite, d₃₃ was 2 to 20% from the measured one, and a soft crystal's coefficients, or those whose electrons' and atoms' parts largely cancel, can be much further off; none of those tests was on a magnet."}, "notes": ["The coefficients are the independent ones of one structural domain, in Voigt's notation, with x along a and y in the plane of a and b. e is for a held strain, and d for a free crystal. Both change sign in the inverted crystal.", "The remaining notes are on the crystal's structure and ground state.", "r²SCAN's large moments can open a gap in a chalcogenide or pnictide of Fe, Co or Ni that is really a metal, as FeSe is, though a real gap may also be over twice as wide.", "r²SCAN can choose the wrong magnetic order, or give one to a crystal that really has none."], "caution": "Some of these results are doubtful; see the notes after them.", "structure": {"cell": {"a": 9.891}, "sites": [["Ni", "4a", 0, 0, 0], ["Ga", "4c", 0.25, 0.25, 0.25], ["Cr", "16e", 0.6306, 0.6306, 0.6306], ["S", "16e", 0.384, 0.384, 0.384], ["S", "16e", 0.87, 0.87, 0.87]], "relaxed_in": "r²SCAN", "starting_structure": "a guess, made by putting other elements into another crystal's structure, and relaxing or resizing it with learned potentials"}, "values": {"largest_longitudinal_e_C_per_m2": 0.04, "largest_longitudinal_d_pC_per_N": 0.4, "largest_shear_d_pC_per_N": 0.6, "size_of_hydrostatic_d_pC_per_N": 0.0, "largest_longitudinal_g_mV_m_per_N": 3.2, "largest_thickness_coupling_k2_percent": 0.0, "largest_shear_thickness_coupling_k2_percent": 0.0, "largest_clamped_film_e31f_C_per_m2": 0.04, "largest_harvesting_figure_GPa": 0.01, "e_C_per_m2": {"e14": 0.03}, "d_pC_per_N": {"d14": 0.6}, "elastic_constants_GPa": {"C11": 155, "C12": 63.0, "C44": 52.3}}, "ground_state": {"method": "r²SCAN", "program": "dft", "energy_above_hull_meV_per_atom": 0, "magnetic_order": "antiferromagnetic"}, "notes_on_the_results": {"notes": ["Perturbation theory here doesn't take r²SCAN with spin, so the electronic permittivity, on which k² and g rest in part, is PBEsol+U's. HSE06 gave no electronic permittivity. The response to a field didn't converge with the k-points of our usual mesh, and no finer one was run. So PBEsol stood in for HSE06, with a U of 2.8 eV on Cr and 6.2 eV on Ni. In our tests PBEsol+U's value was 8 to 34% above HSE06's in seven magnets, and 81% in one with a narrow gap, so it doesn't compare well with another crystal's in HSE06.", "The longitudinal e is largest in size along [111], at +0.04 C/m². Of that, −0.10 comes from the electrons with the atoms held, and +0.14 from the atoms' shifts, to which the vibration at 353 cm⁻¹ (86% S and 13% Ga, by kinetic energy) gives +0.14.", "A plate's most nearly longitudinal thickness vibration has a coupling k² of under 0.1%, however the plate is cut. A shear thickness vibration's k² is under 0.1% in any cut.", "In a film that its substrate holds in the plane, the transverse coefficient e₃₁,f, which is the charge on its faces for a stretch in the plane, is up to 0.04 C/m² in size, with the film's normal along (x, y, z) = (0.44, 0.44, 0.78). The harvesting figure e₃₁,f²/ε is under 0.1 GPa.", "In size, the largest longitudinal d is 0.4 pC/N, along [111]. The largest voltage coefficient g of a plate with electrodes on its faces, which is d over the free crystal's permittivity, both along its normal, is 3.2 mV m/N, along [111]. The largest shear coefficient of any cut is 0.6 pC/N in size, with the field along [001], and the shear in the plane normal to the field. The crystal isn't polar, so an equal pressure on all sides gives no polarisation.", "No total e here reaches 0.1 C/m², and two programs' values can differ by 0.02 C/m², so e and the figures that follow from it are rough.", "For comparison, the crystal was relaxed again and calculated wholly in PBEsol, with a U of 2.8 eV on Cr and 6.2 eV on Ni. Its volume there is 0.4% larger. Its gap on the k-mesh is then 0.96 eV. That gives a largest longitudinal e of 0.04 C/m² and d of 0.4 pC/N. That relaxation, and any run in PBEsol with phonons or Berry phases, count in this record's times, but not in its values.", "The remaining notes are on the crystal's structure and ground state.", "In its magnetic order, a distortion strains the crystal by up to 2.0% and shifts atoms by up to 0.08 Å, which is averaged out in the structure that is given."]}, "run_times": {"this_property": ["r²SCAN finite-difference Γ-point phonons with their ground state (28 atoms, 96 k-points, spin-polarised): 17 min on 16 vCPUs (AMD EPYC).", "r²SCAN single point with Berry-phase polarisation, 22 runs (28 atoms, spin-polarised): from 33 s to 2.4 min (both of those: 144 k-points) on 16 vCPUs, summing to 36 min.", "HSE06 single point (28 atoms, 3×3×3 k-mesh, spin-polarised): 73 s on 16 vCPUs (AMD EPYC).", "HSE06 DFPT permittivity and Born charges with their ground state (28 atoms, 3×3×3 k-mesh, spin-polarised): 2.2 h on 32 vCPUs (AMD EPYC).", "PBEsol+U single point, 2 runs (28 atoms, 36 k-points, spin-polarised): 21 to 26 s each on 4 vCPUs (AMD EPYC).", "PBEsol+U single point, 3 runs (28 atoms, spin-polarised): from 19 s (96 k-points) to 25 s (128 k-points) on 16 vCPUs (AMD EPYC), summing to 64 s.", "PBEsol+U search for the lowest filling of the orbitals (28 atoms, 8 k-points, spin-polarised, light settings): 86 s on 4 vCPUs (AMD EPYC).", "PBEsol+U single point with band energies, 4 runs (28 atoms, 96 k-points, spin-polarised): from 22 s (bands at 6 k-points) to 37 s (bands at 40 k-points) on 16 vCPUs (AMD EPYC), summing to 1.9 min.", "PBEsol+U DFPT permittivity and Born charges with their ground state (28 atoms, 64 k-points, 240-point k-mesh for the field's response in a reduced basis, spin-polarised): 16 min on 32 vCPUs (Intel Xeon).", "PBEsol+U relaxation (28 atoms, 36 k-points, spin-polarised, 6 steps): 21 s on 16 vCPUs (AMD EPYC).", "PBEsol+U DFPT Γ-point phonons, permittivity and Born charges with their ground state (28 atoms, 64 k-points, 240-point k-mesh for the field's response in a reduced basis, spin-polarised): 44 min on 32 vCPUs (Intel Xeon).", "PBEsol+U single point with Berry-phase polarisation, 5 runs (28 atoms, 245 k-points, spin-polarised): 27 to 87 s each on 16 vCPUs (AMD EPYC), summing to 5.1 min.", "Together these used 118 vCPU-hours."]}}